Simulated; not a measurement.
{"molecule": "ZrCl3I", "what": "The cross section and rate for the ionisation of trichloroiodozirconium by electrons, with its polarisability, in the gas", "formula": "Cl3IZr", "about": "Each species is calculated as one molecule in vacuum, in its lowest form found. Molecules are chosen to fill series, and some have never been made.", "series": ["The ions of MCl3I, in the gas", "The ions of ZrCl3X, in the gas", "The ions of ZrClₙI, in the gas", "The ions of ZrCl₄₋ₙIₙ, in the gas"], "method": {"structure": "The lowest form found of the neutral, a singlet, from starts that the learned potential OrbMol-v2 proposed. It was relaxed in ωB97X-D3(BJ), in PySCF.", "cross_section": "The binary-encounter-Bethe (BEB) model of Kim and Rudd (Phys. Rev. A 50, 3954), a formula with no fitted constant, on the binding and kinetic energies of Hartree–Fock orbitals from PySCF 2.15.1. Those are in def2-TZVP. The level with the largest share (93%) of the orbital that ωB97X-D3(BJ)'s ion lacks is moved to ωB97M-V's vertical ionisation energy, as is any that lies above that, and the others keep Hartree–Fock's energies, which are often too deep. The rates depend strongly on those levels, so they're rougher than the peak. It's the total over all the ions that a collision gives, but leaves out excitation followed by autoionisation. Orbitals of like energies are listed together. Atoms beyond Ne have that basis uncontracted, and SBKJC core potentials, after Huo and Kim (Chem. Phys. Lett. 319, 576). Ionisation from those cores is left out.", "on_G₀W₀'s_levels": "The same sum, on ωB97X-D3(BJ)'s orbitals in that basis, with their binding energies from PySCF's G₀W₀ (density-fitted, by analytic continuation), and with no level moved. Each estimates a band of the photoelectron spectrum, without spin–orbit coupling, though beyond about 20 eV a real band often breaks up into satellites. Levels that DFT puts deeper than 40 eV only keep DFT's energies, and are marked so. A level's make-up is Löwdin's, in the free atoms' orbitals.", "dipole_and_polarisability": "ωB97M-V without its VV10 term, in PySCF, with all electrons in x2c-TZVPPall and diffuse functions. The polarisability is the electronic part alone, from the dipole in small static fields."}, "checks_against_measurements": ["On 1 measured peak cross section of a transition metal's compound, BEB on Hartree–Fock's levels is off by 0.30 Å² (2.0%), but that is too few to judge. BEB on G₀W₀'s levels is off by 9.7%.", "The rates, and the cross sections away from the peak, aren't checked.", "On 23 measured first photoelectron bands of transition metals' compounds (mostly closed shells), G₀W₀ is off by a mean of 0.25 eV (2.6%) and at most 0.7 eV, which passes the limit of 5% that was set beforehand. Their deeper levels aren't checked.", "On 16 measured polarisabilities (of hydrides, halides, three metallocenes and OsO4), ωB97M-V is off by a mean of 0.31 Å³ (3.6%), which passes the limit of 6% that was set beforehand, as do its trends. It had no case like this one, so this counts as unchecked."], "vertical_ionisation_energy_eV": {"ωB97M-V": 10.14, "PBE0-D3(BJ)": 10.1, "r²SCAN-D4": 10.0, "B2GP-PLYP-D3(BJ)": 10.16, "CCSD(T)": 10.22}, "Hartree–Fock_orbitals_[binding_eV,kinetic_eV,electrons]": [[11.0, 13.9, 4, "moved to the ionisation energy"], [12.3, 17.4, 2], [12.9, 23.7, 2], [13.3, 22.5, 4], [13.9, 21.9, 6], [14.7, 25.8, 6], [24.6, 11.2, 2], [29.7, 16.2, 6], [44.4, 40.5, 6], [71.8, 27.8, 2]], "BEB_cross_section_Å²": {"12 eV": 0.724, "15 eV": 2.78, "20 eV": 7.43, "30 eV": 12.9, "50 eV": 16.9, "70 eV": 17.4, "100 eV": 16.5, "200 eV": 12.6, "500 eV": 7.21, "1000 eV": 4.32}, "its_peak": {"eV": 66, "Å²": 17.4}, "BEB_rate_coefficient_for_Maxwellian_electrons_m³_per_s": {"kT = 2 eV": {"value": 4.4e-16, "with_the_methods'_highest_and_lowest_ionisation_energies": [4.3e-16, 4.7e-16]}, "kT = 3 eV": {"value": 3.8e-15, "with_the_methods'_highest_and_lowest_ionisation_energies": [3.7e-15, 4e-15]}, "kT = 5 eV": {"value": 2.6e-14, "with_the_methods'_highest_and_lowest_ionisation_energies": [2.5e-14, 2.6e-14]}, "kT = 10 eV": {"value": 1.3e-13, "with_the_methods'_highest_and_lowest_ionisation_energies": [1.3e-13, 1.3e-13]}}, "on_G₀W₀'s_levels": {"G₀W₀_levels_[binding_eV,kinetic_eV,electrons,make-up]": [[10.5, 14.7, 4, "85% I 5p"], [11.6, 18.1, 2, "77% I 5p"], [12.1, 24.1, 2, "100% Cl 3p"], [12.4, 22.6, 4, "92% Cl 3p"], [12.9, 22.3, 6, "82% Cl 3p"], [13.6, 26.0, 6, "80% Cl 3p"], [21.1, 11.4, 2, "90% I 5s"], [24.8, 16.2, 6, "89% Cl 3s"], [38.9, 40.4, 6, "97% Zr 4p"], [63.1, 27.9, 2, "98% Zr 4s", "DFT's"]], "BEB_cross_section_Å²": {"12 eV": 0.578, "15 eV": 3.55, "20 eV": 8.6, "30 eV": 14.7, "50 eV": 18.9, "70 eV": 19.4, "100 eV": 18.3, "200 eV": 13.9, "500 eV": 7.87, "1000 eV": 4.7}, "its_peak": {"eV": 65, "Å²": 19.4}, "BEB_rate_coefficient_for_Maxwellian_electrons_m³_per_s": {"kT = 2 eV": 4.8e-16, "kT = 3 eV": 4.4e-15, "kT = 5 eV": 2.9e-14, "kT = 10 eV": 1.5e-13}, "agreement": "Its first level, at 10.49 eV, is 1% above ωB97M-V's vertical ionisation energy without its spin–orbit shift. Its peak is 12% above that on Hartree–Fock's levels, and its rate at kT = 3 eV is 14% above theirs."}, "in_ωB97M-V": {"dipole_moment_D": 0.32, "mean_polarisability_Å³": 17.5}, "atoms_in_ωB97X-D3(BJ)_Å": "Zr 0.000 0.000 0.000; Cl 0.549 -2.241 0.124; Cl 0.094 0.695 -2.201; Cl 1.491 1.233 1.262; I -2.449 0.363 0.935", "run_times": ["ωB97X-D3(BJ) relaxations of a neutral species, with its vibrations, and its single points in four functionals and with spin–orbit coupling, and its ions at that structure, its Hartree–Fock orbitals and its dipole in small fields, in PySCF (5 atoms): 690 s on 8 vCPUs (AMD EPYC).", "ωB97X-D3(BJ) single points of a neutral and its cation, with the neutral's Hartree–Fock orbitals and G0W0 levels, in PySCF (5 atoms): 146 s on 4 vCPUs (Intel Xeon)."]}